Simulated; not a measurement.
{"material": "amorphous Hf₀.₇Si₀.₃O₂ on monolayer MoTe₂", "family": "amorphous insulators on monolayer channels", "design": {"channel": "MoTe2", "host": "Hf", "guest": "Si", "share": 0.3, "nitrogen": 0}, "what": "one periodic stack of amorphous Hf₀.₇Si₀.₃O₂ and monolayer MoTe₂, with two interfaces", "formula": "Hf33Mo12H8O98Si14Te24", "method": "A stack is periodic, with one perfect trigonal prismatic sheet of 12 formula units between the two faces of a film of the insulator. The film was melted and quenched alone by the learned potential PET-MAD, with every mass set to 25 u, and four hydrogens on each face, which extra anions balance (two H₂O in an oxide). Restraints kept it within 21 Å, the anions apart, and each hydrogen on an anion near its face. That potential, with D3's dispersion, laid the sheet on the film and set the stack's height. Then r²SCAN+rVV10 relaxed its atoms for up to about eight steps at Γ, and r²SCAN at one other k-point lined up the sheet and the film's middle by the potentials at their atoms. The insulator's edges are medians over 6 cells of the glass alone, which PET-MAD quenched and r²SCAN relaxed. They are from PBE0 with 1/ε∞ of exact exchange, in one snapshot of PET-MAD's zero-point and 300 K vibrations. The sheet is cut from the 2H crystal, as r²SCAN+rVV10 relaxes that. Its edges are the free sheet's in HSE06, each moved as spin–orbit coupling moves r²SCAN's. The code is our DFT code, but for the crystal, the spin–orbit shifts and the glass's ε∞, which are VASP's.", "check_against_measurements": {"summary": "This method failed its check, against 20 barriers for holes by photoemission on MoS₂ and WS₂ of one or more layers. A change of insulator was 1.31 eV off (root mean square), where 0.5 was allowed and predicting no change gives 1.28. The values were 1.0 eV off, and the worst, one each of TiO₂ and ZnO, 2.5 eV. Three changes of channel on silica were 0.95 eV off, against 0.57. Six conduction edges by internal photoemission were from 0.4 eV too low to 1.4 eV too high. These figures are from before hydrogen was tethered to the anions in the melt. The channel's gap, which the barrier for electrons subtracts, is unchecked, as are the density, the permittivity and the bonds.", "properties": {}}, "caveats": ["The barriers rest on the dipoles of the film's faces, which the potential and the assumed amount of hydrogen set, and the standard errors leave that out. The potential feels no long-range field, and nothing keeps a film unpolarised. So a stack's barriers are for the film's middle, between faces whose own can differ by 2 eV. An insulator that is grown on a sheet may meet it quite differently, and its screening of the sheet's gap isn't included.", "A stack has a gap if r²SCAN gives it over 0.3 eV at its one k-point. The others are averaged in, and the mean is unsound if they are the majority.", "By our own rule, a cell is partly crystallised if its cations' strongest Bragg peak is over half a perfect crystal's. Glassy ones have 0.15 to 0.4 of it, and some lie between.", "The hybrid's gaps of these glasses can miss those of real films by about 2 eV either way. Silica's is 9.9 eV against a measured 8.9 (Afanas'ev and Stesmans, 2000).", "The quick quench leaves defects in some films, such as molecules of water, or silicon with under four anions."], "this_stack": {"electron_barrier_ev": 1.675, "hole_barrier_ev": 3.853, "r2scan_gap_at_one_k_point_ev": 1.517}, "mean_of_all_stacks": {"electron_barrier_ev": 1.743, "hole_barrier_ev": 3.784, "percent_with_a_gap": 100.0}, "partly_crystallised": false, "strongest_bragg_peak_of_the_cations": 0.23, "closest_pair_across_without_hydrogen": {"atoms": "Te–O", "angstrom": 2.87}, "hydrogens_on_no_anion": 0, "oxygens_with_two_or_more_hydrogens": 0, "silicons_with_under_four_anions": 0, "quench_ps": 14.7, "structure_from_learned_potential": {"lattice_angstrom": [[12.271, 0.0, 0.0], [-6.135, 10.627, 0.0], [0.0, 0.0, 24.482]], "sites_fractional": [["Mo", 0.1744, 0.6811, 0.0616], ["Te", 0.8392, 0.3458, 0.9884], ["Te", 0.8396, 0.3459, 0.1343], ["Mo", 0.3415, 0.0129, 0.0592], ["Te", 0.0074, 0.6783, 0.9873], ["Te", 0.007, 0.6801, 0.1345], ["Mo", 0.1736, 0.1801, 0.0613], ["Te", 0.8406, 0.8459, 0.9872], ["Te", 0.8421, 0.8471, 0.1339], ["Mo", 0.3424, 0.5135, 0.0626], ["Te", 0.0076, 0.181, 0.9878], ["Te", 0.0065, 0.1808, 0.1336], ["Mo", 0.5074, 0.8462, 0.0603], ["Te", 0.1779, 0.5156, 0.9898], ["Te", 0.1738, 0.5136, 0.1349], ["Mo", 0.5067, 0.3456, 0.061], ["Te", 0.1723, 0.014, 0.9874], ["Te", 0.1764, 0.0118, 0.1324], ["Mo", 0.6743, 0.6797, 0.061], ["Te", 0.3401, 0.3468, 0.9881], ["Te", 0.3403, 0.3445, 0.1352], ["Mo", 0.8406, 0.0132, 0.0604], ["Te", 0.5067, 0.6782, 0.9876], ["Te", 0.509, 0.6813, 0.1346], ["Mo", 0.6728, 0.1785, 0.0609], ["Te", 0.3392, 0.8444, 0.9863], ["Te", 0.342, 0.8483, 0.1337], ["Mo", 0.8405, 0.5132, 0.0613], ["Te", 0.508, 0.1802, 0.9864], ["Te", 0.506, 0.1783, 0.1338], ["Mo", 0.0074, 0.8454, 0.0603], ["Te", 0.6739, 0.5125, 0.9876], ["Te", 0.6732, 0.5124, 0.1342], ["Mo", 0.0074, 0.3477, 0.0611], ["Te", 0.6736, 0.0126, 0.9866], ["Te", 0.6742, 0.0124, 0.1337], ["O", 0.4777, 0.3048, 0.4986], ["O", 0.607, 0.3395, 0.8103], ["O", 0.3902, 0.8903, 0.5196], ["Hf", 0.3544, 0.4379, 0.3924], ["O", 0.7038, 0.4885, 0.4162], ["O", 0.5074, 0.655, 0.6795], ["O", 0.2055, 0.1518, 0.6542], ["O", 0.2972, 0.5765, 0.4839], ["O", 0.8442, 0.8724, 0.4693], ["O", 0.0255, 0.3923, 0.8985], ["Hf", 0.7594, 0.5487, 0.7917], ["Hf", 0.7083, 0.8562, 0.5333], ["O", 0.7071, 0.4974, 0.5171], ["O", 0.5812, 0.1097, 0.7538], ["Hf", 0.5128, 0.0489, 0.6788], ["O", 0.9902, 0.0969, 0.4137], ["O", 0.8605, 0.4912, 0.835], ["O", 0.6149, 0.1114, 0.3288], ["Hf", 0.9583, 0.2084, 0.7601], ["O", 0.9176, 0.9646, 0.3165], ["O", 0.699, 0.8242, 0.7223], ["Hf", 0.6264, 0.3909, 0.6746], ["O", 0.2274, 0.577, 0.6634], ["O", 0.0426, 0.1398, 0.5797], ["O", 0.905, 0.7552, 0.3738], ["O", 0.6729, 0.0419, 0.6495], ["Hf", 0.0035, 0.071, 0.4996], ["O", 0.5553, 0.8167, 0.5778], ["Hf", 0.5226, 0.4851, 0.5369], ["O", 0.5461, 0.7748, 0.4756], ["Hf", 0.5936, 0.9516, 0.8033], ["O", 0.0024, 0.4981, 0.6196], ["O", 0.3457, 0.0369, 0.6711], ["Si", 0.457, 0.5372, 0.6384], ["O", 0.9629, 0.4323, 0.5155], ["O", 0.3966, 0.4887, 0.7714], ["Hf", 0.8578, 0.9063, 0.7743], ["Si", 0.3141, 0.9648, 0.5149], ["O", 0.1429, 0.6568, 0.8576], ["O", 0.0173, 0.0952, 0.7987], ["Si", 0.0251, 0.7935, 0.42], ["O", 0.4189, 0.8594, 0.6441], ["O", 0.7624, 0.7198, 0.7969], ["O", 0.6121, 0.5074, 0.7358], ["O", 0.9197, 0.2445, 0.3658], ["O", 0.4392, 0.9043, 0.8476], ["Hf", 0.2897, 0.7551, 0.702], ["Hf", 0.2463, 0.083, 0.4056], ["Hf", 0.6166, 0.4368, 0.3398], ["O", 0.4739, 0.4583, 0.3346], ["O", 0.7749, 0.8833, 0.6119], ["O", 0.1073, 0.7094, 0.6814], ["Hf", 0.7186, 0.2643, 0.7885], ["O", 0.9041, 0.0936, 0.6784], ["O", 0.7311, 0.314, 0.5374], ["O", 0.2054, 0.0442, 0.743], ["O", 0.2164, 0.6559, 0.567], ["O", 0.8167, 0.0453, 0.5164], ["O", 0.1932, 0.6316, 0.3257], ["O", 0.2324, 0.8435, 0.7594], ["Si", 0.0898, 0.6224, 0.3692], ["O", 0.1696, 0.8709, 0.5344], ["Si", 0.3347, 0.2061, 0.5272], ["O", 0.7551, 0.5813, 0.3007], ["Si", 0.2995, 0.1303, 0.6933], ["Hf", 0.3888, 0.7307, 0.5337], ["O", 0.2246, 0.9658, 0.8643], ["O", 0.0969, 0.2071, 0.3219], ["O", 0.0459, 0.4927, 0.7479], ["O", 0.5124, 0.8862, 0.7296], ["Hf", 0.1747, 0.289, 0.624], ["O", 0.7893, 0.0333, 0.7848], ["O", 0.1276, 0.765, 0.3923], ["O", 0.4268, 0.6297, 0.3836], ["O", 0.3347, 0.3158, 0.5649], ["O", 0.4904, 0.5279, 0.4563], ["O", 0.0733, 0.9379, 0.4323], ["Si", 0.1483, 0.5361, 0.606], ["O", 0.9546, 0.5802, 0.3385], ["Hf", 0.9597, 0.9817, 0.6313], ["O", 0.5646, 0.2876, 0.2901], ["O", 0.0128, 0.2549, 0.4904], ["Si", 0.8187, 0.1557, 0.6583], ["Hf", 0.2425, 0.4793, 0.7338], ["O", 0.953, 0.6856, 0.5713], ["Hf", 0.2603, 0.8348, 0.839], ["O", 0.7911, 0.4849, 0.6359], ["O", 0.9146, 0.6578, 0.7389], ["O", 0.075, 0.0665, 0.2353], ["Hf", 0.5993, 0.8498, 0.6607], ["Hf", 0.5791, 0.6651, 0.7685], ["Hf", 0.8693, 0.5008, 0.563], ["O", 0.0129, 0.8779, 0.7988], ["O", 0.1506, 0.417, 0.578], ["O", 0.2055, 0.143, 0.4899], ["O", 0.6598, 0.1296, 0.8532], ["O", 0.3799, 0.076, 0.3404], ["Hf", 0.0202, 0.4848, 0.832], ["O", 0.0679, 0.8843, 0.6358], ["Hf", 0.0666, 0.8362, 0.7225], ["O", 0.9431, 0.6952, 0.467], ["O", 0.5808, 0.5298, 0.8365], ["Hf", 0.7419, 0.1321, 0.383], ["O", 0.7191, 0.9658, 0.3888], ["O", 0.7669, 0.4172, 0.7334], ["Si", 0.8983, 0.6683, 0.3181], ["O", 0.0744, 0.5306, 0.4177], ["O", 0.3098, 0.6552, 0.7593], ["Hf", 0.95, 0.5345, 0.6955], ["O", 0.3569, 0.0949, 0.5515], ["O", 0.8303, 0.2405, 0.7111], ["O", 0.132, 0.3712, 0.8012], ["Hf", 0.1588, 0.0556, 0.8191], ["O", 0.4355, 0.5705, 0.5759], ["O", 0.9847, 0.9199, 0.552], ["O", 0.5714, 0.2619, 0.3908], ["O", 0.7255, 0.2065, 0.4518], ["O", 0.5885, 0.2253, 0.6513], ["Si", 0.0416, 0.2308, 0.3783], ["Si", 0.0485, 0.8342, 0.5721], ["Hf", 0.7654, 0.6516, 0.4622], ["Hf", 0.1196, 0.45, 0.4766], ["O", 0.6754, 0.7154, 0.4047], ["Hf", 0.6464, 0.33, 0.4692], ["O", 0.3266, 0.2651, 0.4008], ["Si", 0.0622, 0.0659, 0.3015], ["Hf", 0.4544, 0.3594, 0.7901], ["O", 0.1591, 0.0303, 0.3296], ["O", 0.672, 0.6734, 0.5262], ["O", 0.1588, 0.3606, 0.4048], ["O", 0.3319, 0.0182, 0.4526], ["O", 0.42, 0.2646, 0.7157], ["O", 0.5531, 0.4812, 0.623], ["Hf", 0.8354, 0.9034, 0.3883], ["O", 0.3009, 0.2366, 0.8271], ["O", 0.9844, 0.7662, 0.2708], ["O", 0.1013, 0.3095, 0.6967], ["O", 0.5817, 0.7863, 0.8207], ["O", 0.9463, 0.9096, 0.7064], ["Si", 0.5323, 0.1788, 0.3343], ["O", 0.3298, 0.4287, 0.6659], ["Si", 0.5327, 0.6751, 0.4288], ["Hf", 0.8468, 0.2326, 0.5226], ["O", 0.8883, 0.2878, 0.8106], ["O", 0.8643, 0.2294, 0.6018], ["H", 0.3252, 0.064, 0.3095], ["H", 0.207, 0.6812, 0.2934], ["H", 0.9984, 0.002, 0.2188], ["H", 0.0511, 0.8472, 0.283], ["H", 0.5813, 0.1109, 0.8702], ["H", 0.5782, 0.5529, 0.8739], ["H", 0.1737, 0.3471, 0.828], ["H", 0.9684, 0.3041, 0.8923]]}, "structure_after_r2scan": {"lattice_angstrom": [[12.271, 0.0, 0.0], [-6.135, 10.627, 0.0], [0.0, 0.0, 24.482]], "sites_fractional": [["Mo", 0.178, 0.7082, 0.0582], ["Te", 0.8456, 0.3719, 0.9843], ["Te", 0.844, 0.3719, 0.1317], ["Mo", 0.3497, 0.0391, 0.0547], ["Te", 0.0117, 0.7047, 0.983], ["Te", 0.0108, 0.7051, 0.1316], ["Mo", 0.1799, 0.2086, 0.0584], ["Te", 0.8446, 0.8719, 0.9834], ["Te", 0.8465, 0.8712, 0.1319], ["Mo", 0.35, 0.5392, 0.0594], ["Te", 0.0112, 0.2042, 0.986], ["Te", 0.0121, 0.2063, 0.1318], ["Mo", 0.509, 0.8676, 0.0573], ["Te", 0.1824, 0.5411, 0.9871], ["Te", 0.1795, 0.5403, 0.1312], ["Mo", 0.5087, 0.368, 0.057], ["Te", 0.1771, 0.0409, 0.9845], ["Te", 0.1833, 0.0376, 0.1276], ["Mo", 0.6786, 0.708, 0.058], ["Te", 0.3446, 0.373, 0.9839], ["Te", 0.3465, 0.3706, 0.1328], ["Mo", 0.8465, 0.0368, 0.0586], ["Te", 0.5114, 0.7033, 0.9835], ["Te", 0.5135, 0.7066, 0.1326], ["Mo", 0.6778, 0.2068, 0.0573], ["Te", 0.3432, 0.8682, 0.9828], ["Te", 0.3459, 0.8739, 0.1306], ["Mo", 0.8471, 0.5388, 0.0575], ["Te", 0.5141, 0.2065, 0.9816], ["Te", 0.5107, 0.2034, 0.1306], ["Mo", 0.0093, 0.869, 0.0569], ["Te", 0.6782, 0.539, 0.9853], ["Te", 0.6774, 0.5371, 0.1299], ["Mo", 0.0107, 0.3717, 0.0583], ["Te", 0.6788, 0.0368, 0.9855], ["Te", 0.677, 0.0376, 0.1302], ["O", 0.4768, 0.2961, 0.5002], ["O", 0.6054, 0.3355, 0.8097], ["O", 0.3834, 0.8722, 0.518], ["Hf", 0.3472, 0.4389, 0.4005], ["O", 0.7048, 0.4809, 0.4173], ["O", 0.5052, 0.6495, 0.6786], ["O", 0.2012, 0.1408, 0.6562], ["O", 0.3077, 0.5461, 0.4791], ["O", 0.8431, 0.8679, 0.4708], ["O", 0.0378, 0.3927, 0.8958], ["Hf", 0.7564, 0.5417, 0.7922], ["Hf", 0.7092, 0.8498, 0.5352], ["O", 0.7051, 0.4896, 0.5176], ["O", 0.5853, 0.1082, 0.7531], ["Hf", 0.5137, 0.0457, 0.6789], ["O", 0.9917, 0.0941, 0.4154], ["O", 0.8574, 0.4783, 0.8325], ["O", 0.6093, 0.1067, 0.3291], ["Hf", 0.9577, 0.2018, 0.7606], ["O", 0.9165, 0.962, 0.3175], ["O", 0.6961, 0.8175, 0.7223], ["Hf", 0.6254, 0.3855, 0.6757], ["O", 0.2319, 0.5785, 0.6587], ["O", 0.0414, 0.1316, 0.5806], ["O", 0.9059, 0.7518, 0.3764], ["O", 0.6738, 0.0371, 0.6497], ["Hf", 0.0034, 0.0638, 0.5012], ["O", 0.5516, 0.8082, 0.5771], ["Hf", 0.5239, 0.4776, 0.5373], ["O", 0.5491, 0.7693, 0.4751], ["Hf", 0.5932, 0.949, 0.8024], ["O", 0.0035, 0.4947, 0.6189], ["O", 0.3431, 0.0281, 0.675], ["Si", 0.4561, 0.5321, 0.6376], ["O", 0.956, 0.4223, 0.5158], ["O", 0.3945, 0.4829, 0.7705], ["Hf", 0.8546, 0.8992, 0.7754], ["Si", 0.3121, 0.9529, 0.5151], ["O", 0.141, 0.6515, 0.8559], ["O", 0.0134, 0.0879, 0.7995], ["Si", 0.0255, 0.7908, 0.4229], ["O", 0.418, 0.8563, 0.6433], ["O", 0.7596, 0.7129, 0.7972], ["O", 0.6112, 0.5025, 0.7361], ["O", 0.9131, 0.2361, 0.3673], ["O", 0.4389, 0.9015, 0.8452], ["Hf", 0.2885, 0.753, 0.7018], ["Hf", 0.2442, 0.0812, 0.4079], ["Hf", 0.6107, 0.4322, 0.3424], ["O", 0.4663, 0.4502, 0.3427], ["O", 0.773, 0.8783, 0.6133], ["O", 0.1052, 0.7037, 0.6816], ["Hf", 0.7207, 0.2623, 0.7902], ["O", 0.9052, 0.0888, 0.678], ["O", 0.7265, 0.3043, 0.538], ["O", 0.2017, 0.0376, 0.7459], ["O", 0.2061, 0.6251, 0.5534], ["O", 0.8154, 0.0387, 0.5177], ["O", 0.1916, 0.6261, 0.3297], ["O", 0.2293, 0.8365, 0.7608], ["Si", 0.0918, 0.6206, 0.3742], ["O", 0.1674, 0.8619, 0.5357], ["Si", 0.3355, 0.196, 0.53], ["O", 0.7543, 0.5753, 0.3049], ["Si", 0.2959, 0.1216, 0.6963], ["Hf", 0.392, 0.7145, 0.5298], ["O", 0.2222, 0.9596, 0.8648], ["O", 0.093, 0.2045, 0.3231], ["O", 0.0476, 0.4885, 0.7457], ["O", 0.5107, 0.8826, 0.7286], ["Hf", 0.1734, 0.2792, 0.6254], ["O", 0.7877, 0.0289, 0.7829], ["O", 0.1291, 0.7647, 0.3951], ["O", 0.4321, 0.6296, 0.3839], ["O", 0.3358, 0.3061, 0.5675], ["O", 0.5061, 0.5297, 0.4569], ["O", 0.0711, 0.9352, 0.435], ["Si", 0.1464, 0.5266, 0.6036], ["O", 0.9533, 0.5734, 0.3455], ["Hf", 0.9587, 0.9741, 0.6329], ["O", 0.5605, 0.2856, 0.2919], ["O", 0.0118, 0.2491, 0.4922], ["Si", 0.8196, 0.1513, 0.6583], ["Hf", 0.2433, 0.476, 0.732], ["O", 0.9507, 0.6775, 0.5727], ["Hf", 0.2595, 0.8305, 0.8408], ["O", 0.7888, 0.477, 0.6359], ["O", 0.9117, 0.6504, 0.739], ["O", 0.076, 0.0656, 0.2364], ["Hf", 0.5974, 0.8442, 0.6608], ["Hf", 0.5765, 0.6595, 0.7695], ["Hf", 0.8657, 0.4924, 0.5631], ["O", 0.009, 0.8709, 0.8], ["O", 0.1462, 0.4036, 0.5783], ["O", 0.2048, 0.1331, 0.4939], ["O", 0.6607, 0.125, 0.8527], ["O", 0.3753, 0.0738, 0.3419], ["Hf", 0.0222, 0.4802, 0.8304], ["O", 0.0673, 0.8774, 0.6371], ["Hf", 0.0641, 0.8292, 0.7247], ["O", 0.9419, 0.6907, 0.469], ["O", 0.5765, 0.5242, 0.8368], ["Hf", 0.7353, 0.1225, 0.3826], ["O", 0.7186, 0.9597, 0.3904], ["O", 0.7645, 0.4104, 0.7328], ["Si", 0.8979, 0.6605, 0.3221], ["O", 0.0863, 0.538, 0.4249], ["O", 0.3106, 0.6509, 0.7571], ["Hf", 0.9479, 0.5286, 0.695], ["O", 0.3589, 0.0837, 0.5525], ["O", 0.8325, 0.2375, 0.7106], ["O", 0.1333, 0.3676, 0.7993], ["Hf", 0.1548, 0.05, 0.8222], ["O", 0.4339, 0.5643, 0.5749], ["O", 0.9811, 0.9105, 0.5536], ["O", 0.5632, 0.2549, 0.3924], ["O", 0.7211, 0.1969, 0.4515], ["O", 0.585, 0.2204, 0.6508], ["Si", 0.0377, 0.2266, 0.3796], ["Si", 0.0463, 0.826, 0.5737], ["Hf", 0.764, 0.6451, 0.4628], ["Hf", 0.1206, 0.4443, 0.4825], ["O", 0.681, 0.7127, 0.4038], ["Hf", 0.6448, 0.3219, 0.4695], ["O", 0.3162, 0.2629, 0.4077], ["Si", 0.0607, 0.0644, 0.302], ["Hf", 0.4511, 0.3537, 0.7914], ["O", 0.157, 0.03, 0.332], ["O", 0.6751, 0.6685, 0.5284], ["O", 0.1506, 0.3568, 0.4065], ["O", 0.3276, 0.0098, 0.4535], ["O", 0.416, 0.2579, 0.7169], ["O", 0.5535, 0.4777, 0.6231], ["Hf", 0.8388, 0.9014, 0.3896], ["O", 0.2986, 0.2297, 0.8274], ["O", 0.9858, 0.755, 0.2746], ["O", 0.1011, 0.3055, 0.6957], ["O", 0.5833, 0.7847, 0.82], ["O", 0.943, 0.9017, 0.7076], ["Si", 0.5276, 0.1748, 0.335], ["O", 0.3291, 0.4233, 0.6651], ["Si", 0.54, 0.6729, 0.4274], ["Hf", 0.8432, 0.2239, 0.5224], ["O", 0.89, 0.282, 0.8107], ["O", 0.8637, 0.2248, 0.6016], ["H", 0.3174, 0.0561, 0.3117], ["H", 0.192, 0.6568, 0.2936], ["H", 0.9984, 0.0104, 0.2175], ["H", 0.0511, 0.8382, 0.2854], ["H", 0.5847, 0.1058, 0.8723], ["H", 0.5797, 0.5468, 0.8748], ["H", 0.1734, 0.3483, 0.8288], ["H", 0.9821, 0.3035, 0.8917]]}, "definitions": "The barrier for holes is the channel's valence edge less the insulator's, and that for electrons is the insulator's conduction edge less the channel's. By our own rule, the glass's valence edge passes over one filled level for every 20 anions, which in oxides usually puts it 0.2 to 0.7 eV under the highest, and with nitrogen can put it further. Its conduction edge passes over up to as many empty levels that are spread over fewer than ten atoms.", "run_times": ["r²SCAN and HSE06 on the channel in our DFT code, 2 runs (3 to 12 atoms): 17 to 235 s each on 16 vCPUs (AMD EPYC, Intel Xeon).", "melt, quench and vibrations of the glass with PET-MAD, 6 runs (102 atoms): 1,969 to 2,621 s each on 4 vCPUs (AMD EPYC).", "r²SCAN relaxation of the glass in our DFT code, 6 runs (102 atoms): 174 to 953 s each on 16 vCPUs (AMD EPYC, Intel Xeon).", "levels of the glass in our DFT code, once with HSE06 and twice with dielectric-dependent PBE0, 6 runs (102 atoms): 341 to 704 s each on 16 vCPUs (AMD EPYC, Intel Xeon).", "melt and quench of the film with PET-MAD, 16 runs (153 atoms): 991 to 2,753 s each on 4 vCPUs (AMD EPYC, Intel Xeon).", "relaxation of the sheet on the film with PET-MAD and D3, 16 runs (189 atoms): 344 to 737 s each on 4 vCPUs (AMD EPYC, Intel Xeon).", "r²SCAN+rVV10 relaxation of the stack in our DFT code, 16 runs (189 atoms): 135 to 258 s each on 16 vCPUs (AMD EPYC, Intel Xeon)."]}